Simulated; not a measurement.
{"formula": "Rb2Li2GeO4", "space_group": "P-1", "property": "refractive index and optical absorption", "method": {"name": "r²SCAN by independent particles, moved to HSE06's gap, without excitons, local fields, phonons or spin–orbit coupling", "program": "dft", "known_error": "In our tests on 54 crystals with direct gaps over 1.2 eV, it missed the refractive index measured below the gap by 3% on average, while Abbe numbers were about a quarter too high, and absorption near the edge was often only half the measured."}, "notes": ["The remaining notes are on the crystal's structure and ground state.", "The gap in r²SCAN is typically 20 to 30% too narrow, by our tests."], "structure": {"cell": {"a": 5.596, "b": 5.727, "c": 8.802, "alpha": 83.55, "beta": 74.19, "gamma": 85.35}, "sites": [["Rb", "2i", 0.0275, 0.1505, 0.2695], ["Rb", "2i", 0.2867, 0.7236, 0.0217], ["Li", "2i", 0.195, 0.5898, 0.4203], ["Li", "2i", 0.4273, 0.1836, 0.4392], ["Ge", "2i", 0.3556, 0.3148, 0.7235], ["O", "2i", 0.1327, 0.3595, 0.6103], ["O", "2i", 0.2285, 0.2015, 0.9179], ["O", "2i", 0.401, 0.8673, 0.3916], ["O", "2i", 0.4874, 0.4284, 0.2779]], "relaxed_in": "r²SCAN", "starting_structure": "a calculated one from the Materials Project"}, "values": {"refractive_index_at_long_wavelengths": 1.65, "electronic_permittivity": 2.72, "refractive_index_at_589_nm": 1.67, "refractive_index_at_589_nm_by_polarisation": {"nearly perpendicular to the ac plane": 1.65, "at 7° from a": 1.67, "at 13° from c": 1.68}, "birefringence_at_long_wavelengths": 0.026, "birefringence_at_589_nm": 0.028, "abbe_number": 50, "onset_of_direct_absorption_at_1_per_μm_eV": 5.7, "onset_above_band_gap_eV": 0.41, "onset_of_direct_absorption_at_10_per_μm_eV": 6.36, "direct_absorption_at_589_nm_per_μm": 0, "efficiency_of_an_ideal_solar_cell_0.5_μm_thick_by_direct_absorption_percent": 0.0}, "ground_state": {"method": "r²SCAN", "program": "dft", "energy_above_hull_meV_per_atom": 0, "magnetic_order": "none"}, "notes_on_the_results": {"notes": ["Every transition is moved up by 1.01 eV, which makes the least direct gap 5.37 eV, as in HSE06. The band gap in HSE06 is 5.29 eV, and without phonons nothing is absorbed between the two.", "The transition across r²SCAN's least direct gap, at Γ, is weak: its Kane energy 2|p|²/m is 0.52 eV, as a mean over polarisations. That is summed over the 2 transitions within about 0.03 eV of the lowest. The first transition at that point whose mean Kane energy is 1 eV or more lies 0.32 eV higher.", "Direct absorption that is under 1 per μm, but can still matter in a thick piece, begins at the least direct gap of 5.37 eV.", "Some polarisation reaches 1 per μm at 5.52 eV, and at 5.82 eV all of them do, a spread of 0.30 eV. The first polarisation lies at 33° from a and the last at 34° from c, 61° apart.", "Up to 12 eV, the mean ε₂, smoothed, has a peak of 2.6 at 9.0 eV.", "The onsets share the error of HSE06's gap. In our tests on crystals other than halides to which it gave 4 to 6 eV, HSE06 missed 14 measured band gaps by 0.4 eV on average, nearly always too narrow, and 28 edges of absorption by as much, either way."]}, "run_times": {"this_property": ["HSE06 single point with band energies (18 atoms, 24 k-points, bands at 4 k-points): 23 s on 16 vCPUs (AMD EPYC).", "r²SCAN single point with independent-particle optics, 2 runs (18 atoms, 72 k-points): 10 s (1 k-point for the optics, 33 empty bands) and 2.5 min (57 empty bands) on 16 vCPUs (AMD EPYC).", "Together these used 50 vCPU-minutes."]}}